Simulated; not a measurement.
{"what": "Modifying a surface, as before an etch: added O, on bare Au(100)", "coverage": "12 O atoms in the cell, which is 8.9 per nm², or 3/4 for each (1×1) cell of the unreconstructed face", "series": "The coverage changes, through 1, 4, 8, 12, 16, 24 and 32 in the cell.", "method": "Plane-wave PAW DFT in our DFT code, with a smooth cutoff centred on 570 eV, a Γ-centred 3×3 mesh, a dipole correction, and Gaussian smearing of 0.2 eV, extrapolated to zero. Slabs and gases were relaxed in r²SCAN+rVV10. RPBE and rev-vdW-DF2 are single points on the r²SCAN+rVV10 structures and lattice, and of those only rev-vdW-DF2 has dispersion. The cell keeps the untreated lattice, so a modified layer can be strained. Energies have no zero-point, thermal or spin–orbit terms, and none is a barrier. Each slab's energy had a search for lower electronic states, spin-polarised ones included. Each gas is the lowest of a few shapes, in each functional's own lowest spin, which needn't be the measured ground state.", "starting_surface": "Au₈₀, over 134.5 Å². The slab was cut from the bulk crystal, with 5 atomic layers. The lowest 2 are held at the bulk's places. It lacks any reconstruction that needs a larger cell or another number of atoms, which the real clean face can have.", "search": "Basin hopping with short anneals, on the learned potentials PET-MAD-XS and PET-MAD-S (1.6), which have no spin, tried 15,348 structures, with the added atoms on the surface, in its bonds and beneath it. From the lowest, 200 more were tried on another learned potential. The lowest structures on like materials, at a lower coverage (repeated at other sites) and with other added elements were also tried here, first on a learned potential. The surface's own atoms could move, but none was added or lost. A structure didn't count if a molecule had come off, if two like added atoms had bonded, if one lay among the held atoms, or if it stood over 6 Å above the starting top. DFT calculated 20 of them and relaxed 15, with PET-MAD-S choosing the optimiser's steps. DFT ranked them without spin, apart from the few that had a search for lower states. The lowest in this cell needn't be the real surface's form, nor one that it can reach.", "known_errors": "This kind's check against measurements passed for structures, and missed for energies and levels. In r²SCAN+rVV10, 25 bond lengths of adatoms on metals, Si and Ge were off by a mean 1.3% (0.03 Å), and the commonest site was right in all 30 layers, though for I on Ni(100) the lowest structure was a rebuilt one, and not the measured overlayer. It overbound H, O, Cl and I on metals by a mean 12% of the bond to the free atom (0.41 eV in 14 cases, against a mark of 8%), and by 28% in the four with a halogen. On those 14, rev-vdW-DF2 erred by 12% and RPBE by 5%. They take the lowest calculated coverage, which can be below the measured one. In r²SCAN+rVV10, eight changes of a work function, ionisation energy or electron affinity were off by a mean 38% (0.51 eV, against a mark of 25%), and 11 of 12 measured signs were right. The largest error was 87% (2.6 eV), for O on diamond, where the search found a rebuilt layer that the real surface needn't have. Against nine measured enthalpies of reactions among main-group gases, the bare electronic energies were off by a mean 2% (0.16 eV) in r²SCAN+rVV10, 8% in RPBE, 5% in rev-vdW-DF2 and 2% in HSE06. Against four of tungsten's fluorides, which also lack spin–orbit coupling, r²SCAN+rVV10 overbound by a mean 7% (0.9 eV). Removal energies haven't been checked against measurements, and aren't etch rates. They can jump by several eV between coverages, with how well the hole heals. Of about 1,600 whose remaining atoms another calculation also reached, a fifth were over 10% lower with the rest in its lowest known form. RPBE's removal energies can be far below the others'. In one test each on Si, TiN and HfO₂, relaxing the slabs in RPBE at its own volume raised them by 1, 5 and 19% (up to 0.65 eV), which closed under a fifth of that difference. A second search, twice as hard and from another seed, ended over 0.05 eV a cell above or below the first in 3 of 78 plain overlayers, and in 33 of 76 rebuilt layers. Those 33 differed by a median 3% of the mean reaction energy (0.04 eV), and four by over 10%. On the same structures and one k-point, VASP differed from our DFT code by a mean 0.7% in both 173 reaction energies (0.01 eV) and 100 removal energies (0.03 eV). Lower structures can still have been missed. A rebuilt layer's shift of levels depends on the structure that its search ended in, which all the methods share. In 76 such layers a second search moved it by a mean 22% (0.24 eV) in r²SCAN+rVV10, and by up to 2 eV, with a change of sign. It moved 78 plain overlayers' shifts by a mean 4%, and seven of those by 0.05 to 0.5 eV.", "lowest_structure_in_r²SCAN+rVV10": "Back bonds broken in the cell: 33. Added atoms that lie beneath a neighbour: 2. Atoms other than H, N, O, S and halogens that lie over 1.2 Å from the starting places that they best match: 8 Au (up to 2.0 Å). With so many moved, another matching of the atoms could give far fewer broken and new bonds. New bonds among the surface's own atoms: 3 Au–Au.", "reaction_energies_eV (negative is downhill)": [{"reaction": "1/2 O₂(g) → O(surface)", "mean_from_the_starting_surface": {"r²SCAN+rVV10": -0.4, "RPBE": 0.06, "rev-vdW-DF2": -0.34}, "methods_on_its_sign": "they disagree, though the two with dispersion agree", "mean_from_8_to_12_in_the_cell": {"r²SCAN+rVV10": -0.15, "RPBE": 0.26, "rev-vdW-DF2": -0.12}}, {"reaction": "O(g) → O(surface)", "mean_from_the_starting_surface": {"r²SCAN+rVV10": -3.23, "RPBE": -2.84, "rev-vdW-DF2": -3.42}, "methods_on_its_sign": "they agree"}, {"reaction": "H₂O(g) → O(surface) + H₂(g)", "mean_from_the_starting_surface": {"r²SCAN+rVV10": 2.09, "RPBE": 2.42, "rev-vdW-DF2": 2.08}, "methods_on_its_sign": "they agree"}], "taking_off_an_atom": {"about": "The energy to take one atom of the surface into the gas, alone or with ligands from within 5 Å. PET-MAD-S ranked up to 12 unlike atoms that have enough within that reach, mostly with only their own and the nearest others, and DFT relaxed what the easiest of those left behind. That had no further search, so each value is an upper bound on its reaction's energy in this cell. A lone atom was taken from a modified site. Bonds and moves are net changes, since a like atom can drop into the hole. Only these products were tried.", "from_this_surface": [{"leaves_as": "Au(g)", "its_unpaired_electrons_in_r²SCAN+rVV10": 1, "energy_eV": {"r²SCAN+rVV10": 4.18, "RPBE": 2.72, "rev-vdW-DF2": 3.62}, "methods_on_the_sign": "they agree", "bonds_cut": {"Au–Au": 2, "Au–O": 2}, "atoms_tried": 6, "largest_move_of_the_rest_Å": 1.21}, {"leaves_as": "AuO(g)", "its_unpaired_electrons_in_r²SCAN+rVV10": 1, "energy_eV": {"r²SCAN+rVV10": 4.27, "RPBE": 2.57, "rev-vdW-DF2": 3.76}, "methods_on_the_sign": "they agree", "bonds_cut": {"Au–Au": 4, "Au–O": 3}, "net_bonds_gained_by_the_rest": {"Au–Au": 1, "Au–O": -1}, "its_ligands": "It had 1 of its 1 ligand already.", "atoms_tried": 6, "largest_move_of_the_rest_Å": 1.7}], "from_the_starting_surface": [{"leaves_as": "Au(g)", "its_unpaired_electrons_in_r²SCAN+rVV10": 1, "energy_eV": {"r²SCAN+rVV10": 4.23, "RPBE": 2.85, "rev-vdW-DF2": 3.81}, "methods_on_the_sign": "they agree", "bonds_cut": {"Au–Au": 8}, "atoms_tried": 1, "largest_move_of_the_rest_Å": 0.12}]}, "the_modified_layer": {"about": "All in r²SCAN+rVV10, as means over each group. For the surface's own atoms, two numbers are the values before and after the modification. Bonds are judged by distance. A back bond joins two of the starting surface's atoms, other than H and terminal groups, and counts as broken once it's 25% longer or another atom has gone into it. ICOHP (more negative for a stronger covalent bond, and not a bond energy) and the bond order ICOBI come from our DFT code's own, still provisional projection, and compare only between bonds of the same elements. Bader's charges are left out where their basins are in doubt. Löwdin's depend on the projection, and show only trends.", "added_atoms": [{"atoms": "10 O, bonded to 3 Au", "height_over_those_Å": 0.64, "Bader_charge_e": -0.82, "Löwdin_charge_e": -0.81, "O–Au": {"length_Å": 2.048, "range_Å": [1.97, 2.26], "ICOHP_eV": -2.94, "ICOBI": 0.4}}, {"atoms": "2 O, bonded to 3 Au, with at least one of those over 0.6 Å above it", "height_over_those_Å": -0.76, "Bader_charge_e": -0.91, "Löwdin_charge_e": -0.88, "O–Au": {"length_Å": 2.024, "ICOHP_eV": -2.98, "ICOBI": 0.38}}], "lowest_and_highest_added_atom_over_the_starting_top_Å": [-0.11, 1.69], "mean_distance_to_the_nearest_like_added_atom_Å": {"O": 2.98}, "the_surface's_atoms": [{"atoms": "4 Au, bonded to 1 O of the added atoms", "rise_Å": -0.13, "Bader_charge_e": [-0.05, 0.2], "change_of_Löwdin_charge_e": 0.26, "back_bonds_an_atom": {"before": 8.0, "kept": 7.0, "broken": 1.0, "new": {"Au": 0.5}}, "kept_back_bonds": {"to": "Au", "length_Å": [2.89, 2.925], "ICOHP_eV": [-0.69, -0.71], "ICOBI": [0.112, 0.117]}}, {"atoms": "8 Au, bonded to 2 O of the added atoms", "rise_Å": 0.43, "Bader_charge_e": [-0.04, 0.46], "change_of_Löwdin_charge_e": 0.46, "back_bonds_an_atom": {"before": 8.0, "kept": 6.2, "broken": 1.8, "new": {"Au": 0.5}}, "kept_back_bonds": {"to": "Au", "length_Å": [2.891, 3.072], "ICOHP_eV": [-0.72, -0.42], "ICOBI": [0.117, 0.067]}}, {"atoms": "4 Au, bonded to 4 O of the added atoms", "rise_Å": 1.4, "Bader_charge_e": [-0.05, 1.18], "change_of_Löwdin_charge_e": 1.19, "back_bonds_an_atom": {"before": 8.0, "kept": 2.0, "broken": 6.0}, "kept_back_bonds": {"to": "Au", "length_Å": [2.899, 2.899], "ICOHP_eV": [-0.83, -0.06], "ICOBI": [0.142, 0.014]}}], "broken_back_bonds_in_the_cell": 33}, "levels_eV": {"work_function_before_and_after": {"r²SCAN+rVV10": [5.12, 5.89], "RPBE": [4.85, 5.54], "rev-vdW-DF2": [5.31, 5.96]}, "its_change": {"r²SCAN+rVV10": 0.77, "RPBE": 0.69, "rev-vdW-DF2": 0.65}}, "other_structures": {"others_that_r²SCAN+rVV10_relaxed_to_within_0.01_to_0.2_eV_a_cell": 2}, "structure": {"about": "Relaxed in r²SCAN+rVV10, in Cartesian Å, and without its 48 deepest atoms.", "cell": [[11.597, 0.0, 0.0], [0.0, 11.597, 0.0], [0.0, 0.0, 28.0]], "added": ["O 8.55 10.15 11.87", "O 8.55 4.35 11.87", "O 8.60 1.45 11.67", "O 8.60 7.25 11.66", "O 5.85 4.35 11.61", "O 5.85 10.15 11.61", "O 2.85 1.45 11.59", "O 2.82 7.25 11.57", "O 5.88 1.45 11.54", "O 5.88 7.25 11.53", "O 0.50 10.16 10.07", "O 0.50 4.33 10.07"], "others": ["Au 7.22 0.00 11.58", "Au 7.22 2.90 11.58", "Au 7.22 5.80 11.58", "Au 7.22 8.70 11.58", "Au 10.25 10.15 10.86", "Au 10.25 4.34 10.86", "Au 1.70 0.02 10.82", "Au 1.70 2.88 10.82", "Au 1.69 8.69 10.81", "Au 1.69 5.81 10.80", "Au 10.11 7.25 10.06", "Au 10.09 1.45 10.05", "Au 4.29 10.15 10.04", "Au 4.29 4.35 10.04", "Au 4.40 1.45 9.94", "Au 4.39 7.25 9.94", "Au 8.68 8.73 8.21", "Au 8.68 5.76 8.21", "Au 8.67 11.55 8.21", "Au 8.67 2.94 8.21", "Au 5.89 5.79 8.15", "Au 5.89 8.71 8.15", "Au 5.89 2.91 8.15", "Au 5.89 11.59 8.15", "Au 2.85 0.00 8.13", "Au 2.85 2.90 8.13", "Au 2.85 5.80 8.13", "Au 2.85 8.70 8.13", "Au 11.53 5.86 8.10", "Au 11.53 8.64 8.10", "Au 11.53 0.06 8.09", "Au 11.53 2.84 8.09"]}, "run_times": ["r²SCAN+rVV10 relaxation of the starting surface in our DFT code, with other functionals' single points (80 atoms): 1,830 s on 16 vCPUs (AMD EPYC).", "r²SCAN+rVV10 relaxations of a gas in our DFT code, with other functionals' single points, 6 runs (1 to 3 atoms): 29 to 971 s each on 8 vCPUs (AMD EPYC, Intel Xeon).", "relaxations with the treatment undone, on the learned potential PET-MAD-S (1.6): 31 s on 32 vCPUs (AMD EPYC 9755).", "r²SCAN+rVV10 relaxations of the surfaces that products leave behind, in our DFT code, with other functionals' single points, 2 runs (79 to 91 atoms): 999 to 2,758 s each on 32 vCPUs (AMD EPYC).", "basin hopping on the learned potentials PET-MAD-XS and PET-MAD-S (1.6), 2 runs (92 atoms): 1,418 to 2,410 s each on 16 vCPUs (AMD EPYC).", "random changes to structures, with no calculation: 6 s on 4 vCPUs (AMD EPYC).", "relaxations with a learned potential, and not DFT, 4 runs (92 atoms): 1 to 12 s each on one shared H100.", "r²SCAN+rVV10 relaxations of a coverage's candidates in our DFT code, with other functionals' single points (92 atoms): 8,082 s on 32 vCPUs (AMD EPYC 9755)."]}